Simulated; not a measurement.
{"material": "amorphous Co₇₆B₁₃Zr₁₁", "nominal_atomic_percent": {"B": 13.0, "Co": 76.0, "Zr": 11.0}, "how_its_cells_were_made": "The learned potential PET-OMat-S 1.0 cooled 4 melts of about 100 atoms (starting temperature 2800 to 3400 K) at 77 to 94 K/ps, with its pressure corrected to DFT's, to 45% of their starting temperature, and then to 300 K in a few ps. VASP, in r²SCAN at one k-point, with collinear spin from a ferromagnetic start, then relaxed each glass's atoms and volume at 0 K. So fast a quench leaves more disorder than a real glass has, and the composition may really crystallise or unmix.", "cell": "Number 1 of 4. One cell's values scatter about the glass's.", "atoms_in_the_cell": {"B": 13, "Co": 75, "Zr": 11}, "structure": {"method": "A learned potential's quench, relaxed in r²SCAN by VASP.", "cubic_cell_side_angstrom": 10.395, "positions_angstrom": {"B": [[4.98, 0.52, 1.45], [2.6, 3.85, 4.58], [3.18, 4.26, 10.24], [3.3, 8.08, 8.86], [7.18, 5.97, 4.48], [10.02, 2.73, 5.4], [2.9, 8.85, 1.88], [2.21, 7.46, 5.64], [5.26, 7.52, 0.06], [4.67, 5.69, 2.99], [9.69, 7.41, 8.31], [4.91, 5.9, 6.85], [7.94, 0.09, 10.16]], "Co": [[8.04, 1.28, 1.44], [1.89, 5.48, 5.37], [6.13, 9.26, 6.97], [4.09, 6.21, 4.93], [0.68, 1.15, 4.47], [10.24, 2.88, 7.74], [3.87, 2.23, 5.35], [10.1, 5.08, 1.83], [6.04, 0.78, 10.21], [3.12, 6.71, 7.29], [1.44, 7.32, 1.38], [6.1, 4.68, 5.54], [7.68, 7.48, 8.04], [9.65, 10.11, 1.04], [1.1, 9.24, 5.29], [8.01, 10.32, 8.09], [3.27, 2.53, 7.89], [5.98, 2.58, 1.81], [3.64, 1.08, 9.8], [1.1, 9.46, 2.63], [6.69, 0.68, 3.26], [1.43, 1.05, 8.07], [9.79, 6.51, 10.29], [2.41, 2.31, 3.37], [8.12, 3.3, 6.15], [9.5, 5.37, 8.22], [4.16, 7.27, 1.79], [9.96, 3.52, 9.97], [5.2, 7.22, 8.43], [6.49, 4.63, 3.13], [3.62, 2.77, 1.27], [4.64, 9.41, 2.99], [1.76, 2.53, 9.95], [4.3, 4.82, 8.54], [8.13, 2.19, 8.19], [2.71, 7.83, 3.7], [6.34, 2.58, 4.61], [8.24, 3.56, 1.96], [4.99, 2.99, 9.71], [8.14, 7.55, 3.89], [6.57, 9.13, 4.55], [7.51, 0.77, 5.72], [2.92, 0.53, 1.68], [1.61, 2.76, 6.02], [3.82, 4.26, 6.28], [4.08, 8.63, 5.61], [5.12, 0.33, 5.23], [0.55, 3.81, 3.89], [6.27, 7.14, 6.0], [8.0, 6.12, 2.07], [9.8, 0.9, 6.45], [9.54, 7.92, 1.69], [8.93, 8.74, 9.73], [2.16, 8.86, 7.34], [9.82, 0.98, 9.45], [2.87, 0.46, 6.38], [3.32, 6.49, 10.06], [7.22, 6.96, 10.25], [4.52, 1.46, 3.22], [1.27, 5.09, 0.06], [4.18, 9.78, 8.22], [6.4, 9.08, 9.33], [0.03, 9.41, 7.98], [7.28, 2.84, 10.16], [8.75, 4.73, 4.05], [1.25, 7.26, 9.04], [0.54, 7.0, 6.74], [2.79, 10.39, 4.07], [8.22, 4.89, 0.02], [4.4, 3.84, 3.66], [10.21, 4.66, 6.03], [5.75, 7.18, 3.58], [8.67, 2.25, 3.91], [8.44, 6.04, 6.09], [4.3, 9.26, 0.35]], "Zr": [[0.37, 2.03, 1.81], [1.72, 4.71, 8.01], [9.16, 10.05, 3.55], [5.65, 1.75, 7.44], [2.46, 5.02, 2.29], [5.47, 5.11, 0.76], [0.2, 6.87, 3.96], [8.84, 8.65, 6.13], [6.86, 8.89, 1.6], [6.85, 4.91, 8.12], [1.61, 9.61, 10.17]]}}, "density": {"method": "The volume that VASP's r²SCAN gave after the learned potential's quench.", "known_error": "Against 31 measured amorphous metals it was 3% high on average, and its root-mean-square error in a change was 9%.", "g_per_cm3": 8.23}}